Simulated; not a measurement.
{"formula": "HfCo6Ga6", "space_group": "Immm", "property": "electric field gradients and quadrupole couplings", "method": {"name": "r²SCAN", "program": "dft", "known_error": "In our tests on 74 crystals, none a known magnet or with a U, 83 quadrupole couplings lay typically 10% from the measured ones, but small ones can be far off, and in four salts with nearly degenerate d orbitals Fe's Mössbauer splittings were mostly 1.6 to 3 times too large."}, "notes": ["The gradients are for atoms at rest. Vzz is the tensor's principal value of largest size. A coupling is the size of eQVzz/h, for the isotope's tabulated quadrupole moment Q (Stone, IAEA, INDC(NDS)-0833, 2021). A site's number counts its element's sites in the structure's order.", "Spin–orbit coupling is left out, which can move the gradients at and beside Hf. In our tests it moved some heavy elements' by next to nothing, and Bi's in Bi₂Se₃ by over half.", "The gradients are those of the magnetic state, whose order, uneven filling of the orbitals or slight distortion can give a site a gradient or an asymmetry that the structure's symmetry forbids. Where it makes a site's atoms differ, the largest is given. An NQR line leaves out the hyperfine field of that order, which would split it.", "The remaining notes are on the crystal's structure and ground state.", "r²SCAN puts the magnetic metals Cr, Fe and Co too low in energy beside many of their compounds, so one that has been made can seem unstable, most of all where that element is among its competing phases.", "r²SCAN can give a metal moments that are too large, or that the real one lacks, and can choose the wrong order."], "caution": "Some of these results are doubtful; see the notes after them.", "structure": {"cell": {"a": 4.929, "b": 8.295, "c": 8.437}, "sites": [["Hf", "2a", 0, 0, 0], ["Co", "4h", 0, 0.2617, 0.5], ["Co", "8k", 0.25, 0.25, 0.25], ["Ga", "4g", 0, 0.3405, 0], ["Ga", "4i", 0, 0, 0.344], ["Ga", "4j", 0.5, 0, 0.183]], "relaxed_in": "r²SCAN", "starting_structure": "a calculated one from the Alexandria database"}, "values": {"sites": {"Hf": {"Vzz_1e21_V_per_m2": -7.16, "asymmetry": 0.5, "isotope": "177Hf", "quadrupole_coupling_size_MHz": 583, "highest_NQR_line_MHz": 122}, "Co1": {"Vzz_1e21_V_per_m2": -1.71, "asymmetry": 0.47, "isotope": "59Co", "quadrupole_coupling_size_MHz": 17.4, "highest_NQR_line_MHz": 3.63}, "Co2": {"Vzz_1e21_V_per_m2": -2.68, "asymmetry": 0.69, "isotope": "59Co", "quadrupole_coupling_size_MHz": 27.2, "highest_NQR_line_MHz": 5.54}, "Ga1": {"Vzz_1e21_V_per_m2": -2.53, "asymmetry": 0.88, "Vzz_axis": "along b (along its bonds to Ga and Hf)", "isotope": "69Ga", "quadrupole_coupling_size_MHz": 10.5, "highest_NQR_line_MHz": 5.87}, "Ga2": {"Vzz_1e21_V_per_m2": -10.3, "asymmetry": 0.94, "Vzz_axis": "along b", "isotope": "69Ga", "quadrupole_coupling_size_MHz": 42.6, "highest_NQR_line_MHz": 24.2}, "Ga3": {"Vzz_1e21_V_per_m2": -10.2, "asymmetry": 0.89, "Vzz_axis": "along b", "isotope": "69Ga", "quadrupole_coupling_size_MHz": 42.0, "highest_NQR_line_MHz": 23.6}}}, "ground_state": {"method": "r²SCAN", "program": "dft", "energy_above_hull_meV_per_atom": 16, "magnetic_order": "antiferromagnetic"}, "notes_on_the_results": {"notes": ["By Löwdin's projections, Ga1's p orbital along the axis of Vzz holds 0.85 electrons, and the two across it 0.81 each on average; Ga2's p orbital along the axis of Vzz holds 1.00 electrons, and the two across it 0.71 each on average; Ga3's p orbital along the axis of Vzz holds 1.02 electrons, and the two across it 0.78 each on average. These counts move charge from anions to cations, so they compare only between sites with like neighbours, and to about 0.03 electron. In our tests such counts followed large changes of a gradient, but not always those of about 10%.", "At Hf, Co1 and Co2, a coarser mesh of k-points may change the gradient by up to a quarter, or by 0.04 × 10²¹ V/m² where it is small.", "Where the asymmetry is near 1, Vzz's sign and axis say little."]}, "run_times": {"this_property": ["r²SCAN single point with electric field gradients, 2 runs (26 atoms, spin-polarised): 60 s (160 k-points) and 86 s (300 k-points) on 16 vCPUs (AMD EPYC).", "r²SCAN single point (26 atoms, 250 k-points, spin-polarised): 99 s on 16 vCPUs (AMD EPYC).", "Together these used 65 vCPU-minutes."]}}